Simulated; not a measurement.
{"material": "amorphous Hf₀.₇Sr₀.₃O₁.₇ on SiGe", "family": "amorphous insulators on silicon, germanium and other cubic channels", "design": {"channel": "SiGe", "host": "Hf", "guest": "Sr", "share": 0.3, "nitrogen": 0}, "what": "one periodic stack of amorphous Hf₀.₇Sr₀.₃O₁.₇ and SiGe(001), with two interfaces", "formula": "Hf30Sr13Ge44O89Si44", "method": "A stack is periodic, with two abrupt interfaces on SiGe(001), and has no native oxide, interlayer, hydrogen or fixed charge. The insulator has just enough extra anions to take the electrons of the faces' cut bonds. The channel is an unstrained, ordered cell of eight atoms, and not a random alloy. The insulator was melted and quenched between the faces by the learned potential PET-MAD, with every mass set to 25 u, under restraints that keep the channel whole, its back bonds free of anions, the anions apart and the film unpolarised. Then r²SCAN relaxed it for up to about eight steps at one k-point, with the channel's inner planes held, and lined up the two sides by the potentials at their atoms. The insulator's edges are medians over 6 cells of the glass alone, which PET-MAD quenched and r²SCAN relaxed. They are from PBE0 with 1/ε∞ of exact exchange, in one snapshot of PET-MAD's zero-point and 300 K vibrations. The channel's edges are HSE06's at r²SCAN's lattice, with the valence edge raised as spin–orbit coupling raises r²SCAN's. The code is our DFT code, but for the channel's lattice and spin–orbit shift and the glass's ε∞, which are VASP's.", "check_against_measurements": {"summary": "This method failed its check, against internal photoemission from one group on 12 channels and photoemission from seven groups on silicon. Between channels, a change in the insulator's conduction edge over the channel's valence edge was 0.68 eV off (root mean square), where 0.5 was allowed and predicting no change gives 0.70. A change of insulator was 0.69 eV off for electrons, against 0.64, and 0.87 for holes, against 0.92. Without silica, both were about twice as far off as predicting no change. Against internal photoemission, the conduction edges of insulators other than silica lay 0.5 eV too low on silicon, on average, and 0.5 eV too high on germanium. Barriers for holes were 0.7 eV too high on average, and Al₂O₃'s and HfO₂'s on silicon 0.9 to 2.3 eV too high. Nine of the alloy channels weren't compared, SiGe among them. The channel's gap, which the barrier for electrons subtracts, is unchecked, as are the density, the permittivity and the bonds.", "properties": {}}, "caveats": ["The potential feels no long-range field, and it sets where the ions near the interface end up, and so the interface's dipole. Melting eight pairs again in r²SCAN moved their mean barriers by up to 0.7 eV, and the standard errors leave that out.", "A stack has a gap if r²SCAN gives it over 0.3 eV at its one k-point. The others are averaged in, and the mean is unsound if they are the majority.", "By our own rule, a cell is partly crystallised if its cations' strongest Bragg peak is over half a perfect crystal's. Glassy ones have 0.15 to 0.4 of it, and some lie between.", "The hybrid's gaps of these glasses can miss those of real films by about 2 eV either way. Silica's is 9.9 eV against a measured 8.9 (Afanas'ev and Stesmans, 2000)."], "this_stack": {"electron_barrier_ev": 1.642, "hole_barrier_ev": 3.549, "r2scan_gap_at_one_k_point_ev": 1.132}, "mean_of_all_stacks": {"electron_barrier_ev": 2.19, "hole_barrier_ev": 2.999, "percent_with_a_gap": 90.0}, "partly_crystallised": false, "strongest_bragg_peak_of_the_cations": 0.216, "mean_atom_of_the_channel_faces": {"bonds_to_insulator_anions": 2.125, "bonds_to_insulator_cations": 0.0, "bonds_along_the_face": 0.0, "share_with_under_four_bonds": 0.0}, "largest_force_left_ev_angstrom": 0.864, "quench_ps": 13.8, "structure_from_learned_potential": {"lattice_angstrom": [[11.106, 0.0, 0.0], [0.0, 11.106, 0.0], [0.0, 0.0, 31.214]], "sites_fractional": [["Si", 0.991, 0.9808, 0.4454], ["Ge", 0.2637, 0.2581, 0.4325], ["Si", 0.9981, 0.4704, 0.4478], ["Ge", 0.282, 0.7702, 0.447], ["Si", 0.4781, 0.9987, 0.4495], ["Ge", 0.7821, 0.2735, 0.4365], ["Si", 0.4892, 0.4534, 0.4434], ["Ge", 0.792, 0.7574, 0.4549], ["Si", 0.1204, 0.378, 0.3961], ["Ge", 0.3845, 0.1133, 0.395], ["Si", 0.1284, 0.8719, 0.4024], ["Ge", 0.3975, 0.6232, 0.4048], ["Si", 0.6292, 0.374, 0.3951], ["Ge", 0.8922, 0.1198, 0.3986], ["Si", 0.6263, 0.8765, 0.4104], ["Ge", 0.8925, 0.6187, 0.4046], ["Si", 0.0047, 0.2496, 0.3538], ["Ge", 0.2438, 0.9968, 0.3549], ["Si", 0.0067, 0.7481, 0.3575], ["Ge", 0.2536, 0.5095, 0.3574], ["Si", 0.5055, 0.2473, 0.3537], ["Ge", 0.7453, 0.9991, 0.3592], ["Si", 0.5124, 0.7539, 0.3594], ["Ge", 0.7531, 0.5092, 0.3562], ["Si", 0.1223, 0.125, 0.3113], ["Ge", 0.3778, 0.375, 0.3113], ["Si", 0.1223, 0.625, 0.3113], ["Ge", 0.3778, 0.875, 0.3113], ["Si", 0.6223, 0.125, 0.3113], ["Ge", 0.8778, 0.375, 0.3113], ["Si", 0.6223, 0.625, 0.3113], ["Ge", 0.8778, 0.875, 0.3113], ["Si", 0.0027, 0.0, 0.2669], ["Ge", 0.2472, 0.25, 0.2669], ["Si", 0.0027, 0.5, 0.2669], ["Ge", 0.2472, 0.75, 0.2669], ["Si", 0.5027, 0.0, 0.2669], ["Ge", 0.7472, 0.25, 0.2669], ["Si", 0.5027, 0.5, 0.2669], ["Ge", 0.7472, 0.75, 0.2669], ["Si", 0.1223, 0.375, 0.2224], ["Ge", 0.3778, 0.125, 0.2224], ["Si", 0.1223, 0.875, 0.2224], ["Ge", 0.3778, 0.625, 0.2224], ["Si", 0.6223, 0.375, 0.2224], ["Ge", 0.8778, 0.125, 0.2224], ["Si", 0.6223, 0.875, 0.2224], ["Ge", 0.8778, 0.625, 0.2224], ["Si", 0.0027, 0.25, 0.1779], ["Ge", 0.2472, 0.0, 0.1779], ["Si", 0.0027, 0.75, 0.1779], ["Ge", 0.2472, 0.5, 0.1779], ["Si", 0.5027, 0.25, 0.1779], ["Ge", 0.7472, 0.0, 0.1779], ["Si", 0.5027, 0.75, 0.1779], ["Ge", 0.7472, 0.5, 0.1779], ["Si", 0.1223, 0.125, 0.1334], ["Ge", 0.3778, 0.375, 0.1334], ["Si", 0.1223, 0.625, 0.1334], ["Ge", 0.3778, 0.875, 0.1334], ["Si", 0.6223, 0.125, 0.1334], ["Ge", 0.8778, 0.375, 0.1334], ["Si", 0.6223, 0.625, 0.1334], ["Ge", 0.8778, 0.875, 0.1334], ["Si", 0.0031, 0.0003, 0.0875], ["Ge", 0.2476, 0.2489, 0.0885], ["Si", 0.002, 0.5028, 0.0888], ["Ge", 0.2438, 0.7501, 0.0862], ["Si", 0.4989, 0.0074, 0.0893], ["Ge", 0.7468, 0.2501, 0.0883], ["Si", 0.5019, 0.5088, 0.0878], ["Ge", 0.7426, 0.7495, 0.0882], ["Si", 0.1167, 0.3681, 0.0452], ["Ge", 0.3887, 0.1383, 0.0424], ["Si", 0.111, 0.8686, 0.0398], ["Ge", 0.3837, 0.638, 0.0401], ["Si", 0.6251, 0.3838, 0.0449], ["Ge", 0.8868, 0.1347, 0.0437], ["Si", 0.6073, 0.877, 0.0455], ["Ge", 0.8931, 0.647, 0.0446], ["Si", 0.9922, 0.2632, 0.9888], ["Ge", 0.2597, 0.9957, 0.0038], ["Si", 0.981, 0.7869, 0.9815], ["Ge", 0.2647, 0.4846, 0.0037], ["Si", 0.4893, 0.291, 0.9971], ["Ge", 0.7519, 0.9923, 0.0067], ["Si", 0.4764, 0.7914, 0.9928], ["Ge", 0.7728, 0.4996, 0.003], ["O", 0.5496, 0.1377, 0.6807], ["O", 0.5549, 0.2667, 0.9527], ["Hf", 0.1183, 0.1951, 0.8993], ["O", 0.0135, 0.2467, 0.8497], ["Hf", 0.7146, 0.4299, 0.6142], ["Hf", 0.881, 0.4656, 0.8534], ["O", 0.9148, 0.3967, 0.9086], ["O", 0.3783, 0.381, 0.9826], ["O", 0.9422, 0.9483, 0.7123], ["O", 0.7517, 0.8182, 0.6857], ["Hf", 0.2136, 0.9971, 0.6289], ["Hf", 0.8925, 0.9876, 0.9251], ["O", 0.8496, 0.0374, 0.5505], ["Hf", 0.0404, 0.4943, 0.9395], ["Sr", 0.8135, 0.6185, 0.6793], ["O", 0.7335, 0.3653, 0.8464], ["Hf", 0.6278, 0.9534, 0.6784], ["Sr", 0.435, 0.3887, 0.901], ["O", 0.7692, 0.0242, 0.643], ["Hf", 0.5396, 0.9179, 0.7801], ["O", 0.1929, 0.6661, 0.8153], ["Sr", 0.3774, 0.851, 0.5491], ["Sr", 0.6133, 0.6203, 0.538], ["O", 0.6294, 0.3088, 0.7533], ["Sr", 0.0604, 0.7796, 0.8664], ["Sr", 0.634, 0.5822, 0.8021], ["O", 0.0009, 0.3249, 0.7121], ["O", 0.417, 0.2389, 0.5592], ["O", 0.0876, 0.6226, 0.5799], ["Hf", 0.6953, 0.9627, 0.5757], ["Hf", 0.0248, 0.0098, 0.5503], ["O", 0.9599, 0.1516, 0.9494], ["O", 0.419, 0.7548, 0.7806], ["O", 0.7542, 0.8501, 0.8984], ["O", 0.6945, 0.4224, 0.6805], ["O", 0.8939, 0.3739, 0.4632], ["O", 0.54, 0.9803, 0.6186], ["Sr", 0.0688, 0.3457, 0.6325], ["Hf", 0.3323, 0.9781, 0.9088], ["O", 0.0249, 0.0234, 0.8795], ["O", 0.0728, 0.5189, 0.4886], ["O", 0.4975, 0.0366, 0.9111], ["Hf", 0.0209, 0.2962, 0.7734], ["O", 0.5056, 0.279, 0.8364], ["Hf", 0.4067, 0.5183, 0.6176], ["O", 0.2225, 0.508, 0.6432], ["O", 0.2147, 0.3949, 0.5585], ["O", 0.0857, 0.1239, 0.7831], ["O", 0.3634, 0.5351, 0.8478], ["O", 0.258, 0.0998, 0.8716], ["O", 0.6238, 0.0535, 0.8177], ["O", 0.8505, 0.2027, 0.7846], ["O", 0.5549, 0.7502, 0.9523], ["O", 0.627, 0.1392, 0.5664], ["O", 0.3715, 0.3693, 0.4489], ["Sr", 0.8628, 0.2589, 0.5439], ["Sr", 0.7545, 0.2634, 0.9267], ["Hf", 0.916, 0.7052, 0.5645], ["O", 0.2522, 0.7093, 0.4981], ["O", 0.1001, 0.3128, 0.954], ["O", 0.2289, 0.0164, 0.6933], ["Sr", 0.1303, 0.9295, 0.7523], ["O", 0.232, 0.0324, 0.5636], ["Hf", 0.5295, 0.3789, 0.7071], ["O", 0.7159, 0.5411, 0.9508], ["O", 0.5041, 0.1009, 0.4849], ["O", 0.8518, 0.3146, 0.6219], ["O", 0.8955, 0.3823, 0.9865], ["O", 0.213, 0.5376, 0.953], ["O", 0.8259, 0.5637, 0.596], ["Hf", 0.3824, 0.7179, 0.843], ["O", 0.383, 0.8939, 0.467], ["O", 0.22, 0.7176, 0.7093], ["Hf", 0.6579, 0.2364, 0.8103], ["O", 0.0654, 0.1981, 0.5673], ["O", 0.4001, 0.04, 0.7642], ["O", 0.1793, 0.3918, 0.7866], ["O", 0.2811, 0.822, 0.881], ["O", 0.7182, 0.2239, 0.4847], ["Hf", 0.1965, 0.5618, 0.5355], ["O", 0.7912, 0.6167, 0.8609], ["Sr", 0.3174, 0.2139, 0.8082], ["O", 0.814, 0.6947, 0.5091], ["Sr", 0.0805, 0.5886, 0.7508], ["O", 0.5786, 0.5616, 0.6106], ["O", 0.3338, 0.1387, 0.6361], ["O", 0.973, 0.6518, 0.959], ["Sr", 0.8048, 0.2182, 0.6982], ["O", 0.0272, 0.8346, 0.5465], ["O", 0.7297, 0.0469, 0.9528], ["Hf", 0.6319, 0.9783, 0.8777], ["O", 0.5992, 0.8494, 0.5429], ["O", 0.3652, 0.5965, 0.5625], ["O", 0.487, 0.8648, 0.7084], ["O", 0.952, 0.4577, 0.7951], ["O", 0.8962, 0.6942, 0.7447], ["O", 0.0362, 0.9981, 0.6217], ["Hf", 0.4018, 0.7053, 0.7153], ["O", 0.934, 0.9131, 0.8016], ["Hf", 0.1944, 0.4877, 0.8403], ["Hf", 0.235, 0.2192, 0.5447], ["O", 0.6794, 0.9938, 0.7386], ["O", 0.3688, 0.8864, 0.9755], ["O", 0.6633, 0.3683, 0.5577], ["O", 0.0029, 0.7339, 0.6526], ["O", 0.795, 0.0838, 0.8733], ["O", 0.6706, 0.7878, 0.7808], ["O", 0.2243, 0.3402, 0.8783], ["O", 0.4906, 0.5458, 0.7266], ["O", 0.5047, 0.876, 0.8448], ["Hf", 0.1782, 0.6829, 0.6438], ["O", 0.5505, 0.4441, 0.4902], ["O", 0.2511, 0.8296, 0.6167], ["O", 0.4917, 0.3498, 0.6395], ["O", 0.547, 0.6499, 0.8698], ["O", 0.8168, 0.8245, 0.5974], ["O", 0.0273, 0.8625, 0.9384], ["Hf", 0.3799, 0.1135, 0.7065], ["O", 0.3756, 0.2803, 0.7237], ["O", 0.8862, 0.886, 0.4577], ["O", 0.055, 0.5532, 0.8773], ["O", 0.3885, 0.6651, 0.653], ["O", 0.2209, 0.214, 0.4839], ["O", 0.045, 0.0433, 0.4873], ["Hf", 0.6805, 0.6802, 0.91], ["Hf", 0.5006, 0.1699, 0.6145], ["Hf", 0.5673, 0.2554, 0.5186], ["O", 0.2217, 0.06, 0.9522], ["Hf", 0.9067, 0.8997, 0.6529], ["O", 0.8549, 0.8734, 0.983], ["Hf", 0.9384, 0.0844, 0.8256], ["Hf", 0.8226, 0.8521, 0.7531]]}, "structure_after_r2scan": {"lattice_angstrom": [[11.106, 0.0, 0.0], [0.0, 11.106, 0.0], [0.0, 0.0, 31.214]], "sites_fractional": [["Si", 0.9936, 0.9821, 0.4448], ["Ge", 0.2604, 0.2571, 0.4338], ["Si", 0.9926, 0.4667, 0.4457], ["Ge", 0.2827, 0.7681, 0.4468], ["Si", 0.4767, 0.9936, 0.4496], ["Ge", 0.7795, 0.2714, 0.4361], ["Si", 0.4855, 0.4517, 0.4405], ["Ge", 0.7965, 0.765, 0.4519], ["Si", 0.1186, 0.3726, 0.3961], ["Ge", 0.382, 0.1126, 0.3963], ["Si", 0.1283, 0.869, 0.4028], ["Ge", 0.3955, 0.6241, 0.4037], ["Si", 0.6275, 0.37, 0.3943], ["Ge", 0.8926, 0.1208, 0.3987], ["Si", 0.6261, 0.875, 0.4106], ["Ge", 0.8919, 0.6202, 0.4037], ["Si", 0.0033, 0.2484, 0.3528], ["Ge", 0.2429, 0.9957, 0.3549], ["Si", 0.0067, 0.748, 0.3566], ["Ge", 0.2514, 0.5061, 0.3573], ["Si", 0.5026, 0.2446, 0.3534], ["Ge", 0.7458, 0.9982, 0.359], ["Si", 0.5118, 0.7542, 0.3585], ["Ge", 0.7518, 0.5076, 0.3559], ["Si", 0.1223, 0.125, 0.3113], ["Ge", 0.3778, 0.375, 0.3113], ["Si", 0.1223, 0.625, 0.3113], ["Ge", 0.3778, 0.875, 0.3113], ["Si", 0.6223, 0.125, 0.3113], ["Ge", 0.8778, 0.375, 0.3113], ["Si", 0.6223, 0.625, 0.3113], ["Ge", 0.8778, 0.875, 0.3113], ["Si", 0.0027, 0.0, 0.2669], ["Ge", 0.2472, 0.25, 0.2669], ["Si", 0.0027, 0.5, 0.2669], ["Ge", 0.2472, 0.75, 0.2669], ["Si", 0.5027, 0.0, 0.2669], ["Ge", 0.7472, 0.25, 0.2669], ["Si", 0.5027, 0.5, 0.2669], ["Ge", 0.7472, 0.75, 0.2669], ["Si", 0.1223, 0.375, 0.2224], ["Ge", 0.3778, 0.125, 0.2224], ["Si", 0.1223, 0.875, 0.2224], ["Ge", 0.3778, 0.625, 0.2224], ["Si", 0.6223, 0.375, 0.2224], ["Ge", 0.8778, 0.125, 0.2224], ["Si", 0.6223, 0.875, 0.2224], ["Ge", 0.8778, 0.625, 0.2224], ["Si", 0.0027, 0.25, 0.1779], ["Ge", 0.2472, 0.0, 0.1779], ["Si", 0.0027, 0.75, 0.1779], ["Ge", 0.2472, 0.5, 0.1779], ["Si", 0.5027, 0.25, 0.1779], ["Ge", 0.7472, 0.0, 0.1779], ["Si", 0.5027, 0.75, 0.1779], ["Ge", 0.7472, 0.5, 0.1779], ["Si", 0.1223, 0.125, 0.1334], ["Ge", 0.3778, 0.375, 0.1334], ["Si", 0.1223, 0.625, 0.1334], ["Ge", 0.3778, 0.875, 0.1334], ["Si", 0.6223, 0.125, 0.1334], ["Ge", 0.8778, 0.375, 0.1334], ["Si", 0.6223, 0.625, 0.1334], ["Ge", 0.8778, 0.875, 0.1334], ["Si", 0.0045, 0.9969, 0.088], ["Ge", 0.2438, 0.2522, 0.088], ["Si", 0.9983, 0.5061, 0.0885], ["Ge", 0.2425, 0.7504, 0.0869], ["Si", 0.4974, 0.0072, 0.0901], ["Ge", 0.7479, 0.2497, 0.0884], ["Si", 0.5013, 0.5078, 0.0886], ["Ge", 0.7416, 0.7482, 0.0879], ["Si", 0.1057, 0.3699, 0.0445], ["Ge", 0.3848, 0.1344, 0.0429], ["Si", 0.1078, 0.8636, 0.0392], ["Ge", 0.3822, 0.6372, 0.0415], ["Si", 0.6218, 0.3815, 0.0457], ["Ge", 0.8866, 0.1279, 0.0446], ["Si", 0.604, 0.8752, 0.0464], ["Ge", 0.8845, 0.6412, 0.0414], ["Si", 0.975, 0.2591, 0.9895], ["Ge", 0.2572, 0.9892, 0.0065], ["Si", 0.9776, 0.7752, 0.9822], ["Ge", 0.2616, 0.4839, 0.007], ["Si", 0.4862, 0.2857, 0.9992], ["Ge", 0.7511, 0.9873, 0.0093], ["Si", 0.4724, 0.79, 0.9944], ["Ge", 0.7645, 0.4905, 0.001], ["O", 0.545, 0.1288, 0.6774], ["O", 0.5415, 0.2691, 0.9522], ["Hf", 0.0887, 0.201, 0.8997], ["O", 0.9886, 0.246, 0.8483], ["Hf", 0.6801, 0.4415, 0.611], ["Hf", 0.8774, 0.4721, 0.855], ["O", 0.9145, 0.4047, 0.9101], ["O", 0.3701, 0.3722, 0.9894], ["O", 0.9427, 0.9405, 0.7091], ["O", 0.7511, 0.8167, 0.6822], ["Hf", 0.2098, 0.0059, 0.6297], ["Hf", 0.8758, 0.9796, 0.9251], ["O", 0.853, 0.0411, 0.5498], ["Hf", 0.0669, 0.492, 0.9325], ["Sr", 0.8212, 0.618, 0.6744], ["O", 0.731, 0.3751, 0.8398], ["Hf", 0.6228, 0.9486, 0.6746], ["Sr", 0.3994, 0.3999, 0.9066], ["O", 0.7654, 0.0327, 0.6431], ["Hf", 0.5337, 0.9209, 0.7751], ["O", 0.1811, 0.6693, 0.8067], ["Sr", 0.3748, 0.8526, 0.5512], ["Sr", 0.6213, 0.6235, 0.5271], ["O", 0.6131, 0.3254, 0.7486], ["Sr", 0.0459, 0.7888, 0.8601], ["Sr", 0.6333, 0.5829, 0.8017], ["O", 0.9815, 0.3399, 0.7149], ["O", 0.4199, 0.2336, 0.5574], ["O", 0.0567, 0.6024, 0.5741], ["Hf", 0.6908, 0.9636, 0.5696], ["Hf", 0.0276, 0.0119, 0.5492], ["O", 0.9486, 0.1495, 0.9472], ["O", 0.3944, 0.7764, 0.7765], ["O", 0.735, 0.8524, 0.8981], ["O", 0.6645, 0.4697, 0.6776], ["O", 0.8845, 0.3773, 0.4629], ["O", 0.5412, 0.9754, 0.6132], ["Sr", 0.0414, 0.3426, 0.6373], ["Hf", 0.3147, 0.9842, 0.9097], ["O", 0.0088, 0.0228, 0.878], ["O", 0.0705, 0.5099, 0.4868], ["O", 0.4824, 0.034, 0.9076], ["Hf", 0.0121, 0.2947, 0.7752], ["O", 0.4961, 0.2894, 0.8357], ["Hf", 0.3765, 0.4932, 0.6107], ["O", 0.1812, 0.5097, 0.6471], ["O", 0.2534, 0.4109, 0.562], ["O", 0.073, 0.1219, 0.7837], ["O", 0.3357, 0.5465, 0.8513], ["O", 0.2426, 0.1194, 0.8766], ["O", 0.6115, 0.0627, 0.8136], ["O", 0.8358, 0.2042, 0.7823], ["O", 0.5475, 0.7455, 0.9536], ["O", 0.631, 0.1419, 0.5641], ["O", 0.3643, 0.3745, 0.4479], ["Sr", 0.8539, 0.2615, 0.5459], ["Sr", 0.7405, 0.2644, 0.9248], ["Hf", 0.9046, 0.7095, 0.5643], ["O", 0.258, 0.7012, 0.4984], ["O", 0.0858, 0.3104, 0.9564], ["O", 0.2176, 0.0417, 0.693], ["Sr", 0.1281, 0.928, 0.749], ["O", 0.2252, 0.0386, 0.5633], ["Hf", 0.5097, 0.4187, 0.7061], ["O", 0.708, 0.5387, 0.949], ["O", 0.5025, 0.0967, 0.4847], ["O", 0.8223, 0.3332, 0.6253], ["O", 0.8556, 0.3515, 0.9874], ["O", 0.2355, 0.5282, 0.9524], ["O", 0.7864, 0.5809, 0.5925], ["Hf", 0.3693, 0.7239, 0.8387], ["O", 0.3791, 0.892, 0.4681], ["O", 0.2146, 0.7198, 0.7003], ["Hf", 0.6427, 0.2484, 0.8058], ["O", 0.0661, 0.2169, 0.5692], ["O", 0.4006, 0.0514, 0.7588], ["O", 0.1807, 0.3748, 0.7854], ["O", 0.271, 0.8349, 0.8753], ["O", 0.7188, 0.2171, 0.4844], ["Hf", 0.1847, 0.5633, 0.5332], ["O", 0.7845, 0.6212, 0.8616], ["Sr", 0.311, 0.2072, 0.8086], ["O", 0.8189, 0.7007, 0.5063], ["Sr", 0.083, 0.5731, 0.7386], ["O", 0.5283, 0.5458, 0.5879], ["O", 0.3351, 0.1426, 0.6329], ["O", 0.0, 0.6355, 0.9631], ["Sr", 0.7771, 0.2225, 0.6991], ["O", 0.0273, 0.8368, 0.5507], ["O", 0.7259, 0.048, 0.9566], ["Hf", 0.6167, 0.9794, 0.8731], ["O", 0.5959, 0.8507, 0.5365], ["O", 0.2965, 0.6384, 0.5808], ["O", 0.4856, 0.8543, 0.7033], ["O", 0.9765, 0.4653, 0.801], ["O", 0.8976, 0.6891, 0.7414], ["O", 0.0328, 0.0084, 0.6206], ["Hf", 0.3911, 0.7032, 0.7142], ["O", 0.92, 0.9121, 0.7991], ["Hf", 0.1724, 0.4979, 0.8335], ["Hf", 0.2367, 0.2249, 0.5472], ["O", 0.6756, 0.9928, 0.7344], ["O", 0.3652, 0.8837, 0.9763], ["O", 0.663, 0.3662, 0.5539], ["O", 0.9916, 0.7385, 0.6407], ["O", 0.7798, 0.0804, 0.8726], ["O", 0.6635, 0.7881, 0.7765], ["O", 0.1771, 0.3685, 0.883], ["O", 0.4756, 0.5587, 0.7434], ["O", 0.5019, 0.8745, 0.8391], ["Hf", 0.1656, 0.6821, 0.6324], ["O", 0.5474, 0.4409, 0.4876], ["O", 0.2597, 0.8418, 0.6235], ["O", 0.4983, 0.3475, 0.6353], ["O", 0.5346, 0.6531, 0.8675], ["O", 0.8031, 0.8335, 0.5951], ["O", 0.007, 0.8474, 0.9352], ["Hf", 0.3753, 0.1326, 0.7027], ["O", 0.3687, 0.3003, 0.7172], ["O", 0.8842, 0.8958, 0.4602], ["O", 0.0475, 0.5729, 0.8748], ["O", 0.4079, 0.5896, 0.6635], ["O", 0.2191, 0.2251, 0.4873], ["O", 0.0536, 0.0412, 0.4866], ["Hf", 0.6661, 0.6798, 0.9091], ["Hf", 0.5056, 0.1674, 0.6117], ["Hf", 0.5659, 0.2563, 0.5151], ["O", 0.2102, 0.0521, 0.9561], ["Hf", 0.8998, 0.9089, 0.6489], ["O", 0.8506, 0.869, 0.984], ["Hf", 0.9192, 0.0817, 0.8242], ["Hf", 0.8185, 0.8456, 0.7487]]}, "definitions": "The barrier for holes is the channel's valence edge less the insulator's, and that for electrons is the insulator's conduction edge less the channel's. By our own rule, the glass's valence edge passes over one filled level for every 20 anions, which in oxides usually puts it 0.2 to 0.7 eV under the highest, and with nitrogen can put it further. Its conduction edge passes over up to as many empty levels that are spread over fewer than ten atoms.", "run_times": ["r²SCAN and HSE06 on the channel's crystal in our DFT code (8 atoms): 40 s on 16 vCPUs (AMD EPYC).", "melt, quench and vibrations of the glass with PET-MAD, 6 runs (100 atoms): 2,120 to 2,501 s each on 4 vCPUs (AMD EPYC).", "r²SCAN relaxation of the glass in our DFT code, 6 runs (100 atoms): 233 to 700 s each on 16 vCPUs (AMD EPYC, Intel Xeon).", "levels of the glass in our DFT code, once with HSE06 and twice with dielectric-dependent PBE0, 6 runs (100 atoms): 541 to 2,048 s each on 16 vCPUs (AMD EPYC, Intel Xeon).", "melt and quench of the insulator on the channel with PET-MAD, 10 runs (220 atoms): 508 to 1,295 s each on 16 vCPUs (AMD EPYC, Intel Xeon).", "r²SCAN relaxation of the stack in our DFT code, 10 runs (220 atoms): 274 to 540 s each on 16 vCPUs (AMD EPYC, Intel Xeon)."]}